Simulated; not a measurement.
{"formula": "SrGe", "space_group": "Cmcm", "property": "surface energy and work function", "of": {"face": "(0 0 1)", "termination": "half a plane of SrGe, with SrGe at 2.09 Å beneath it as cut"}, "method": {"name": "r²SCAN on a slab", "program": "dft", "known_error": "In our r²SCAN tests, work functions were 0.2 eV too low on average and up to 0.7 (37 faces of 16 crystals), and five elements' mean surface energies within 21% of measurement; compounds' are untested."}, "notes": ["The surface stress is rough: in our test on one face of a metal, it went from 0.8 to 1.9 N/m with the mesh and the thickness.", "The cut leaves half of one plane on each side, and a face that ends in a whole plane can have very different values.", "The cut breaks 18.2 Sr–Ge (3.28 to 3.37 Å), 10.9 Sr–Sr (3.75 to 4.11 Å) and 3.6 Ge–Ge (2.64 Å) bonds per nm², for the two new faces together.", "The slab is bare and stoichiometric. A learned potential (PET-OMat) chose its cut and starting positions, from which r²SCAN relaxed it. A reconstruction may have been missed, and no other thickness was tried."], "caution": "The crystal's structure or ground state is in some doubt; see the notes after the results.", "values": {"surface_energy_J_per_m2": 0.68, "work_function_eV": 2.87, "tensile_surface_stress_averaged_over_directions_N_per_m": 0.9, "outer_atoms_move_out_from_slab_middle_A": {"Sr": -0.01, "Ge": -0.15}}, "structure": {"cell": {"a": 4.829, "b": 11.385, "c": 4.19}, "sites": [["Sr", "4c", 0, 0.1364, 0.25], ["Ge", "4c", 0, 0.4297, 0.25]], "relaxed_in": "r²SCAN", "starting_structure": "a measured one from the Crystallography Open Database", "slab": {"atoms": 32, "thickness_A": 16.8, "surface_cell": {"a": 6.18, "b": 9.21, "gamma": 74.8}}}, "ground_state": {"method": "r²SCAN", "program": "dft", "energy_above_hull_meV_per_atom": 0, "magnetic_order": "none"}, "notes_on_the_results": {"notes": ["Another cut of this face gives 0.56 J/m².", "The remaining notes are on the crystal's structure and ground state.", "Learned potentials relaxed some other structures of this formula and put them higher, and DFT didn't calculate them, so one may still be lower."]}, "run_times": {"this_property": ["The learned potential PET-OMat, first guess at the structure, which DFT may not use (4 atoms): 8 s on 4 vCPUs (Intel Xeon).", "The learned potential PET-OMat, screening and relaxations of candidate slabs, 3 runs (at most 112 atoms): from 18 s (1 face) to 56 s (12 faces) on 16 vCPUs (Intel Xeon), summing to 95 s.", "r²SCAN relaxation in a fixed cell, 4 runs (cell with vacuum): from 14 s (12 atoms, 72 k-points, 4 steps) to 1.8 min (32 atoms, 24 k-points, 5 steps) on 16 vCPUs (AMD EPYC), summing to 2.8 min.", "r²SCAN single point, 5 runs: from 14 s (12 atoms, 156 k-points, cell with vacuum) to 2.2 min (32 atoms, 54 k-points, cell with vacuum) on 16 vCPUs (AMD EPYC), summing to 3.5 min.", "r²SCAN single point, 3 runs (4 atoms): from 21 s (1,872 k-points) to 29 s (1,755 k-points) on 4 vCPUs (AMD EPYC), summing to 74 s.", "Together these used 2.2 vCPU-hours.", "These runs were for 4 cuts of its faces together."]}}